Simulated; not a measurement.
{"formula": "K4Ru2OCl10", "space_group": "I4/mmm", "property": "spin–orbit splittings at the band edges", "method": {"name": "r²SCAN with spin–orbit coupling", "program": "dft", "known_error": "In our tests on 11 semiconductors with no atom heavier than tellurium, r²SCAN's split-off energies were typically 5% under the measured ones (in Carrier and Wei, arXiv:cond-mat/0403409), while its gaps are usually too narrow, and its spin splittings have had only one test against measurement (Sakano et al., arXiv:1205.3005)."}, "notes": ["The bands, and so the gap, were made self-consistent with spin–orbit coupling, with no atom moved.", "The crystal has an inversion, which with time reversal keeps every level twofold, so no band's spins are split.", "Coordinates of k are in the reciprocal axes of the conventional cell."], "caution": "The crystal's structure or ground state is in some doubt; see the notes after the results.", "values": {"r²SCAN_gap_without_the_coupling_eV": 0.75, "r²SCAN_gap_with_the_coupling_eV": 0.7, "valence_top_at": "zone-boundary point k = (0.5, 0.5, 0)", "conduction_bottom_at": "near k = (0.31, 0, 0.97)", "valence_spin_splitting_meV": 0, "valence_spin_splitting_coefficient_α_eV_Å": 0, "conduction_spin_splitting_meV": 0, "conduction_spin_splitting_coefficient_α_eV_Å": 0}, "structure": {"cell": {"a": 7.055, "c": 16.827}, "sites": [["K", "4c", 0, 0.5, 0], ["K", "4d", 0, 0.5, 0.25], ["Ru", "4e", 0, 0, 0.1059], ["O", "2a", 0, 0, 0], ["Cl", "4e", 0, 0, 0.2436], ["Cl", "16m", 0.2381, 0.2381, 0.114]], "relaxed_in": "r²SCAN+rVV10", "starting_structure": "a calculated one from the Materials Project"}, "ground_state": {"method": "r²SCAN+rVV10", "program": "dft", "energy_above_hull_meV_per_atom": 0, "magnetic_order": "none"}, "notes_on_the_results": {"notes": ["Without the coupling, neither edge is a threefold level that lies clear of the other bands, so no split-off energy is given.", "The remaining notes are on the crystal's structure and ground state.", "At its size, the gap in r²SCAN+rVV10 is typically 20 to 40% too narrow, by our tests, and can be under half the real one."]}, "run_times": {"this_property": ["r²SCAN single point, 2 runs (17 atoms): 10 s (32 k-points) and 21 s (147 k-points) on 4 vCPUs (AMD EPYC).", "r²SCAN single point with band energies (17 atoms, 75 k-points, bands at 36 k-points): 9 s on 16 vCPUs (AMD EPYC).", "r²SCAN single point with band energies (17 atoms, 75 k-points, bands at 14 k-points): 19 s on 4 vCPUs (AMD EPYC).", "r²SCAN+SOC single point with band energies (17 atoms, 32 k-points, with a search for the band edges over many further k-points): 23 s on 16 vCPUs (AMD EPYC).", "Together these used 12 vCPU-minutes."]}}